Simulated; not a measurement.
{"formula": "MnSc2NpO8", "space_group": "Cmmm", "property": "orbital make-up of the electronic states", "method": {"name": "r²SCAN+U (U = 1.7 eV on Mn and 1 eV on Np), with Löwdin's projections of the states", "program": "dft", "known_error": "We haven't tested it with a U on an f shell, and without a U another choice of orbitals often changes a share by 10 to 60% of itself, and typically moves a centre by 0.1 eV, or by 0.3 for an early metal's d and 0.7 for a metal's p."}, "notes": ["The DFT code projects the states on free atoms' orbitals, made orthogonal by Löwdin's method, and our own script averages over energy, so counts and shares are approximate.", "A shell's centre is the mean energy of the middle 80% of its filled states, over all its element's atoms, and its marks are the means around their 10% and 90% points. Its count includes its share of the bonds, so a formally empty shell has one too.", "What a shell has below the lowest energy that is counted, as in the 2s bands of N, O and F, is left out, so its count can be short.", "Energies are from the valence-band top, and states are counted down to −12 eV. A shell may have gaps between its marks, so its centre is a mean and needn't be a level. Weight in a distant band can pull a mark far out, and the centre too.", "The U lowers the filled states of the shell that it acts on and raises the empty ones, so these figures depend on its size.", "In reality the 5f states of Np are much changed by spin–orbit coupling and by correlation, which are left out, so their figures are only a rough guide.", "The shares of the highest filled and the lowest empty state are means over any states that are degenerate with them. Those within 0.3 eV can differ, since a flatter band nearby can outweigh that state.", "The rest of the states lies in shells that aren't named, such as most elements' outer s, or in no orbital, as between the atoms. Most metals' empty p shells aren't projected on, so their neighbours' counts and shares take in part of that weight.", "The d shells of Sc and Np are wide enough to take in part of the neighbours' states, so their weight in the filled states can be too high.", "The remaining notes are on the crystal's structure and ground state.", "The ground state's moments on neptunium are the spins alone, without the orbital moments that spin–orbit coupling brings. The real moments on neptunium, and their order, may be quite different, or they may vanish.", "In our tests on oxides, the gap in r²SCAN with a U missed measured ones by 0.5 eV on average, and was about as often too wide as too narrow.", "r²SCAN+U can choose the wrong magnetic order, or give one to a crystal that really has none."], "caution": "The crystal's structure or ground state is in some doubt; see the notes after the results.", "values": {"filled_shells": {"Mn 3d": {"electrons_per_atom": 4.7, "centre_eV": -4.01, "lower_mark_eV": -5.4, "upper_mark_eV": -1.5}, "Sc 3d": {"electrons_per_atom": 1.1, "centre_eV": -2.81, "lower_mark_eV": -4.6, "upper_mark_eV": -0.9}, "Np 6d": {"electrons_per_atom": 1.6, "centre_eV": -4.0, "lower_mark_eV": -5.1, "upper_mark_eV": -2.2}, "Np 5f": {"electrons_per_atom": 3.5, "centre_eV": -1.91, "lower_mark_eV": -3.6, "upper_mark_eV": -0.6}, "O 2p": {"electrons_per_atom": 4.8, "centre_eV": -2.54, "lower_mark_eV": -4.6, "upper_mark_eV": -0.7}}, "shares_within_0.3_eV_of_the_valence_band_top_percent": {"O 2p": 84, "Np 5f": 6, "Mn 3d": 4, "Sc 3d": 3, "the rest": 2}, "shares_within_0.3_eV_of_the_conduction_band_bottom_percent": {"Np 5f": 53, "Mn 3d": 22, "O 2p": 16, "Sc 3d": 3, "Np 6d": 1, "the rest": 5}, "shares_of_the_highest_filled_state_percent": {"O 2p": 97, "Sc 3d": 1, "Mn 3d": 1, "Np 6d": 1}, "shares_of_the_lowest_empty_state_percent": {"Np 5f": 50, "Mn 3d": 25, "O 2p": 15, "Sc 3d": 6, "the rest": 3}}, "structure": {"cell": {"a": 6.588, "b": 6.821, "c": 6.316}, "sites": [["Mn", "2a", 0, 0, 0], ["Sc", "4l", 0, 0.5, 0.2321], ["Np", "2d", 0, 0, 0.5], ["O", "4g", 0.2873, 0, 0], ["O", "4h", 0.3037, 0, 0.5], ["O", "8n", 0, 0.1853, 0.2342]], "relaxed_in": "r²SCAN+U (U = 1.7 eV on Mn and 1 eV on Np)", "starting_structure": "a calculated one from the Alexandria database"}, "ground_state": {"method": "r²SCAN+U", "program": "dft", "energy_above_hull_meV_per_atom": 60, "magnetic_order": "antiferromagnetic"}, "notes_on_the_results": {"notes": ["The remaining notes are on the crystal's structure and ground state.", "The electrons with a U may settle in several states, and this is the lowest that a search found in this cell."]}, "run_times": {"this_property": ["r²SCAN+U single point with density of states (24 atoms, 72 k-points, 648-point k-mesh for the density of states, spin-polarised): 1.9 min on 16 vCPUs (Intel Xeon)."]}}